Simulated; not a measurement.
{"formula": "TiRuIrGa", "space_group": "F-43m", "property": "elastic stiffness", "method": {"name": "r²SCAN, from the stresses under strains of about 2% with the atoms relaxed, at 0 K", "program": "dft", "known_error": "In our tests of r²SCAN on semiconductors and insulators without moments, the bulk modulus was typically 6% from the measured one (167 crystals), and the shear modulus 4%, mostly too high (57)."}, "notes": ["The constants are the independent ones, in Voigt's notation.", "The first three moduli are a polycrystal's, as Hill's means of Reuss's and Voigt's bounds, and they give the sound speeds and the Debye temperature. The hydrostatic bulk modulus is a single crystal's, in the limit of zero pressure. The minimum conductivity is Cahill's estimate of what vibrations alone would carry in the same solid fully disordered, at high temperature, and isn't the crystal's.", "An elastically stable crystal can still have unstable vibrations.", "The values leave out spin–orbit coupling.", "The remaining notes are on the crystal's structure and ground state.", "The ground state's two gaps alone don't show whether spin–orbit coupling has inverted the bands.", "In an intermetallic compound, boride, carbide or silicide of a transition metal, the gap in r²SCAN can be too wide as well as too narrow."], "values": {"bulk_modulus_GPa": 249, "shear_modulus_GPa": 134, "young_modulus_GPa": 342, "poisson_ratio": 0.27, "elastically_stable": true, "elastic_constants_GPa": {"C11": 421, "C12": 163, "C44": 138}, "density_g_per_cm3": 12.2, "hydrostatic_bulk_modulus_GPa": 249, "bulk_modulus_bounds_GPa": [249, 249], "shear_modulus_bounds_GPa": [134, 134], "universal_anisotropy_index": 0.01, "bulk_over_shear_modulus": 1.85, "young_moduli_along_x_y_z_GPa": [330, 330, 330], "linear_compressibilities_along_x_y_z_per_TPa": [1.34, 1.34, 1.34], "longitudinal_sound_speed_km_per_s": 5.93, "transverse_sound_speed_km_per_s": 3.32, "mean_sound_speed_km_per_s": 3.69, "debye_temperature_K": 456, "minimum_lattice_thermal_conductivity_W_per_m_K": 1.2}, "structure": {"cell": {"a": 6.073}, "sites": [["Ti", "4a", 0, 0, 0], ["Ru", "4c", 0.25, 0.25, 0.25], ["Ir", "4d", 0.75, 0.75, 0.75], ["Ga", "4b", 0.5, 0.5, 0.5]], "relaxed_in": "r²SCAN", "starting_structure": "a calculated one from the Open Quantum Materials Database"}, "ground_state": {"method": "r²SCAN", "program": "dft", "energy_above_hull_meV_per_atom": 0, "magnetic_order": "none"}, "run_times": {"this_property": ["r²SCAN relaxation in a fixed cell for the elastic constants, 2 runs (4 atoms, 17×17×17 k-mesh): 63 s (5 steps) and 70 s (4 steps) on 16 vCPUs (AMD EPYC)."]}}